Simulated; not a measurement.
{"formula": "CeIr2Si", "space_group": "I4_1/amd", "property": "a calculation that gave no result", "of": {"calculation": "magnetocrystalline anisotropy", "settings": {"functional": "r2SCAN", "self-consistent": false}}, "method": {"name": "magnetocrystalline anisotropy, for the crystal as relaxed in r²SCAN", "program": "dft"}, "notes": ["The remaining notes are on the crystal's structure and ground state.", "r²SCAN leaves the 4f electron of trivalent Ce at the Fermi level, which can make an insulator a metal. A partly filled 4f shell has several states in r²SCAN, and a calculation can end in one that is up to 0.1 eV per atom above the lowest.", "r²SCAN can give a metal moments that are too large, or that the real one lacks, and can choose the wrong order."], "caution": "The crystal's structure or ground state is in some doubt; see the notes after the results.", "structure": {"origin_choice": 2, "cell": {"a": 4.064, "c": 35.598}, "sites": [["Ce", "8e", 0, 0.25, 0.0504], ["Ir", "4a", 0, 0.75, 0.125], ["Ir", "4b", 0, 0.25, 0.375], ["Ir", "8e", 0, 0.25, 0.2274], ["Si", "8e", 0, 0.25, 0.1609]], "relaxed_in": "r²SCAN", "starting_structure": "a measured one from the Crystallography Open Database"}, "ground_state": {"method": "r²SCAN", "program": "dft", "energy_above_hull_meV_per_atom": 0, "magnetic_order": "antiferromagnetic", "kind_of_order_is_decided_in_this_method": false}, "notes_on_the_results": {"notes": ["The anisotropy is not settled, since the spins' response to spin–orbit coupling could not be solved.", "The remaining notes are on the crystal's structure and ground state.", "The magnetic order is undecided, since the lowest states are too close to rank with confidence."]}, "run_times": {"this_calculation": ["r²SCAN single point with force-theorem magnetic anisotropy, stopped by an error (16 atoms, 243 k-points, spin-polarised): 2.9 min on 16 vCPUs (AMD EPYC)."]}}